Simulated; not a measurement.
{"formula": "Hg3ZrS2Cl6", "space_group": "P-3m1", "property": "electric field gradients and quadrupole couplings", "method": {"name": "r²SCAN+rVV10", "program": "dft", "known_error": "These runs use's own PAW data, which differ from the ground state's."}, "notes": ["The gradients are for atoms at rest. Vzz is the tensor's principal value of largest size. A coupling is the size of eQVzz/h, for the isotope's tabulated quadrupole moment Q (Stone, IAEA, INDC(NDS)-0833, 2021).", "Spin–orbit coupling is left out, which can move the gradients at and beside Hg. In our tests it moved some heavy elements' by next to nothing, and Bi's in Bi₂Se₃ by over half.", "We haven't compared a gradient at Hg with measurement, so the known error doesn't cover it.", "The remaining notes are on the crystal's structure and ground state.", "The gap of a halide in r²SCAN+rVV10 is typically 25 to 35% too narrow, by our tests."], "structure": {"cell": {"a": 7.435, "c": 6.943}, "sites": [["Hg", "3e", 0.5, 0, 0], ["Zr", "1b", 0, 0, 0.5], ["S", "2d", "1/3", "2/3", 0.1578], ["Cl", "6i", 0.1581, 0.8419, 0.7013]], "relaxed_in": "r²SCAN+rVV10", "starting_structure": "a calculated one from the Alexandria database"}, "values": {"sites": {"Hg": {"Vzz_1e21_V_per_m2": -57.3, "asymmetry": 0.16, "Vzz_axis": "towards a neighbouring S", "isotope": "201Hg", "quadrupole_coupling_size_MHz": 536, "highest_NQR_line_MHz": 269}, "Zr": {"Vzz_1e21_V_per_m2": 0.59, "asymmetry": 0.0, "isotope": "91Zr", "quadrupole_coupling_size_MHz": 2.51, "highest_NQR_line_MHz": 0.753}, "S": {"Vzz_1e21_V_per_m2": -7.94, "asymmetry": 0.0, "isotope": "33S", "quadrupole_coupling_size_MHz": 13.3, "highest_NQR_line_MHz": 6.66}, "Cl": {"Vzz_1e21_V_per_m2": 6.62, "asymmetry": 0.38, "isotope": "35Cl", "quadrupole_coupling_size_MHz": 13.1, "highest_NQR_line_MHz": 6.69}}}, "ground_state": {"method": "r²SCAN+rVV10", "program": "dft", "energy_above_hull_meV_per_atom": 12, "magnetic_order": "none"}, "notes_on_the_results": {"notes": ["The remaining notes are on the crystal's structure and ground state.", "The crystal lies 12 meV per atom above another structure of this formula, a measured one (COD 1534936) in space group P2_1/c."]}, "run_times": {"this_property": ["r²SCAN+rVV10 single point with electric field gradients (12 atoms, 150 k-points): 38 s on 4 vCPUs (Intel Xeon)."]}}